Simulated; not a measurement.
{"formula": "LiBa4Ta3O12", "space_group": "P6_3mc", "property": "relaxed structure and ground state", "method": {"name": "LDA", "program": "dft", "in_general": "The crystal is relaxed with density functional theory in a plane-wave PAW code, using LDA, the local density approximation, with spin. DFT starts from a learned potential's guess (PET-MAD or PET-OMat) where that lies near the starting structure, and from the starting structure too where the guess goes far. A few collinear magnetic orders are tried wherever a moment survives, and the relaxation keeps the starting symmetry unless such an order lowers it. All this is at 0 K, for perfectly ordered crystals, without zero-point energy, spin–orbit coupling, a Hubbard U or long-range dispersion forces.", "caveats": ["Its PAW files were made for PBE, and in tests two programs' LDA formation energies typically differed by 0.01 eV per atom, and by 0.02 in oxides."]}, "structure": {"cell": {"a": 5.706, "c": 18.83}, "sites": [["Li", "2a", 0, 0, 0.0232], ["Ba", "2a", 0, 0, 0.1853], ["Ba", "2b", "1/3", "2/3", 0.0437], ["Ba", "2b", "1/3", "2/3", 0.4425], ["Ba", "2b", "1/3", "2/3", 0.8207], ["Ta", "2a", 0, 0, 0.3801], ["Ta", "2b", "1/3", "2/3", 0.25], ["Ta", "2b", "1/3", "2/3", 0.6229], ["O", "6c", 0.1684, 0.8316, 0.3109], ["O", "6c", 0.1716, 0.8284, 0.5703], ["O", "6c", 0.1613, 0.8387, 0.9327], ["O", "6c", 0.4998, 0.5002, 0.1925]], "relaxed_in": "LDA", "starting_structure": "a measured one from the Crystallography Open Database", "before_relaxation": {"space_group": "P6_3mc", "cell": {"a": 5.802, "c": 19.085}, "sites": [["Li", "2a", 0, 0, 0], ["Ba", "2a", 0, 0, 0.1875], ["Ba", "2b", "1/3", "2/3", 0.0625], ["Ba", "2b", "1/3", "2/3", 0.4375], ["Ba", "2b", "1/3", "2/3", 0.8125], ["Ta", "2a", 0, 0, 0.375], ["Ta", "2b", "1/3", "2/3", 0.25], ["Ta", "2b", "1/3", "2/3", 0.625], ["O", "6c", 0.1667, 0.8333, 0.3125], ["O", "6c", 0.1667, 0.8333, 0.5625], ["O", "6c", 0.1667, 0.8333, 0.9375], ["O", "6c", 0.5, 0.5, 0.1875]]}}, "values": {"volume_Å3_per_atom": 13.28, "density_g_per_cm3": 8.07, "formation_energy_eV_per_atom": -3.328, "band_gap_eV": 3.17, "least_direct_gap_eV": 3.17, "magnetic_order": "none"}, "measured": ["The calculation began from the structure of COD 1528754 (Negas et al., Journal of Solid State Chemistry, 1973)."], "notes_on_the_results": {"notes": ["Relaxed LiBa₄Ta₃O₁₂: space group P6_3mc, 40 atoms in the primitive cell, 13.28 Å³ per atom, 8.07 g/cm³", "Neighbours: Li has 6 O (3 at 1.91 and 3 at 2.33 Å) [LiO₆ octahedron, uneven bonds, angles 73 to 100°]. Ba1 and Ba4 have 12 O at 2.71 to 2.92 Å [BaO₁₂ cuboctahedron]. Ba2 has 12 O (3 at 2.69, 6 at 2.90 and 3 at 3.25 Å) [BaO₁₂ cuboctahedron]. Ba3 has 12 O (6 at 2.86, 3 at 2.89 and 3 at 2.97 Å) [BaO₁₂ anticuboctahedron]. Ta1 has 6 O (3 at 1.88 and 3 at 2.11 Å) [TaO₆ octahedron, uneven bonds, angles 86 to 95°]. Ta2 and Ta3 have 6 O at 1.88 to 2.11 Å [TaO₆ octahedron, uneven bonds, angles 85 to 95°]. O1 and O4 have 2 Ta at 1.97 to 2.11 Å (175 to 177° apart) and 4 Ba at 2.86 to 3.25 Å. O2 has 1 Ta at 1.88 Å, 1 Li at 1.91 Å and 4 Ba (1 at 2.75, 1 at 2.89 and 2 at 2.90 Å). O3 has 1 Ta at 1.88 Å, 1 Li at 2.33 Å and 4 Ba (1 at 2.69, 1 at 2.71 and 2 at 2.86 Å). The shortest Li–Ta distance is 2.70 Å, Li–Ba 3.05 Å, Ba–Ta 3.40 Å and Ba–Ba 3.81 Å.", "DFT ends in this structure both from the starting structure and from a learned potential's guess.", "Formation energy: −3.328 eV per atom, from bcc Li (space group Im-3m), bcc Ba (space group Im-3m), bcc Ta (space group Im-3m) and O₂ molecules.", "Magnetism: no moments survive from a start with parallel spins.", "Band gap (LDA): 3.17 eV, direct, at Γ."]}, "run_times": {"this_calculation": ["The learned potential PET-MAD, first guess at the structure, which DFT may not use (40 atoms): 11 s on 4 vCPUs (Intel Xeon).", "LDA single point, 3 runs (40 atoms): from 1.9 min (32 k-points, spin-polarised) to 2.0 min (98 k-points) on 4 vCPUs (AMD EPYC), summing to 5.9 min.", "LDA relaxation, 2 runs (40 atoms, 32 k-points, 7 steps): 14 to 18 s each on 16 vCPUs.", "LDA single point with band energies (40 atoms, 32 k-points, bands at 38 k-points): 19 s on 16 vCPUs (AMD EPYC).", "LDA single point with band energies (40 atoms, 32 k-points, bands at 4 k-points): 54 s on 4 vCPUs (AMD EPYC).", "Together these used 42 vCPU-minutes."]}}